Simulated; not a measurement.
{"formula": "Cs3AlSb2", "space_group": "Ibam", "property": "effective masses", "method": {"name": "r²SCAN+rVV10 without spin–orbit coupling or phonons, as the bare bands' conductivity masses, averaged over each edge's carriers at 300 K", "program": "The DFT code and BoltzTraP2 26.3.1", "known_error": "In our tests against HSE06 with spin–orbit coupling, r²SCAN's mean masses were 8% off for the electrons of 12 semiconductors and 13% off for the holes of nine, which were mostly too light."}, "notes": ["A carrier's mass is the harmonic mean over directions.", "The distance to the next band is the least at one k-point, among the states within 0.1 eV of the edge.", "The remaining notes are on the crystal's structure and ground state.", "Without spin–orbit coupling, a narrow gap in r²SCAN+rVV10 of a compound of Sb, Te, Hg or Tl can be too wide as well as too narrow."], "structure": {"cell": {"a": 8.883, "b": 16.055, "c": 7.36}, "sites": [["Cs", "4a", 0, 0, 0.25], ["Cs", "8j", 0.2209, 0.3279, 0], ["Al", "4b", 0.5, 0, 0.25], ["Sb", "8j", 0.1678, 0.5887, 0]], "relaxed_in": "r²SCAN+rVV10", "starting_structure": "a calculated one from the Open Quantum Materials Database"}, "values": {"electron_mass_mₑ": 0.25, "electron_masses_by_direction_mₑ": {"along a": 0.2, "along b": 0.27, "along c": 0.3}, "electron_density_of_states_mass_mₑ": 0.24, "effective_density_of_conduction_states_at_300_K_per_cm3": 2.9e+18, "conduction_bottom_at": "Γ", "distance_to_the_next_conduction_band_eV": 0.58, "hole_mass_mₑ": 0.87, "hole_masses_by_direction_mₑ": {"along a": 0.55, "along c": 0.69, "along b": 6.5}, "hole_density_of_states_mass_mₑ": 1.5, "effective_density_of_valence_states_at_300_K_per_cm3": 4.7e+19, "valence_top_at": "Γ", "distance_to_the_next_valence_band_eV": 0.16}, "ground_state": {"method": "r²SCAN+rVV10", "program": "dft", "energy_above_hull_meV_per_atom": 17, "magnetic_order": "none"}, "run_times": {"this_property": ["r²SCAN+rVV10 single point with band energies, 6 runs (12 atoms, 48 k-points): from 16 s (bands at 26 k-points) to 74 s (bands at 320 k-points) on 16 vCPUs (Intel Xeon), summing to 3.2 min.", "r²SCAN+rVV10 single point with band energies (12 atoms, 48 k-points, bands at 1 k-point): 29 s on 4 vCPUs (Intel Xeon).", "BoltzTraP2, band interpolation and Boltzmann transport (12 atoms, 5 bands, 498 irreducible k-points): 8 s on 4 vCPUs (AMD EPYC).", "Together these used 54 vCPU-minutes."]}}